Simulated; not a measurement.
{"formula": "Li2SeO4·H2O", "space_group": "P2_1", "property": "Bader charges", "method": {"name": "r²SCAN, with Bader's analysis of the density", "program": "our DFT code", "known_error": "In our tests on over 100 crystals, our DFT code's and VASP's mean charges of an element differed by 0.01 e in the median, and by about 0.3 e at most, in perchlorates, where our DFT code's match a calculation with all the electrons."}, "notes": ["Sites are numbered by element in the order of the structure's list, and are given only where an element's atoms differ by 0.05 e or more.", "A Bader charge is not an oxidation state: in a salt it's usually smaller, and in an alloy it also counts how the atoms share the space.", "Our own script averages the atoms' charges, and gives any maximum of the density on a bond between two like atoms of a non-metal or metalloid to those atoms.", "The remaining notes are on the crystal's structure and ground state.", "The gap in r²SCAN is typically 20 to 30% too narrow, by our tests."], "values": {"mean_charges_e": {"Li": 0.91, "H": 0.63, "Se": 3.01, "O": -1.21}, "charges_of_unlike_sites_e": {"O1": -1.22, "O2": -1.21, "O3": -1.21, "O4": -1.27, "O5": -1.17}, "mean_basin_volumes_Å3": {"Li": 3.1, "H": 2.1, "Se": 8.2, "O": 18.5}}, "structure": {"cell": {"a": 5.588, "b": 4.98, "c": 8.411, "beta": 107.28}, "sites": [["Li", "2a", 0.0607, 0, 0.3975], ["Li", "2a", 0.1843, 0.5114, 0.003], ["H", "2a", 0.4574, 0.8762, 0.3215], ["H", "2a", 0.5086, 0.115, 0.4509], ["Se", "2a", 0.2175, 0.012, 0.7924], ["O", "2a", 0.0542, 0.1336, 0.6107], ["O", "2a", 0.109, 0.1399, 0.9379], ["O", "2a", 0.1795, 0.6835, 0.7894], ["O", "2a", 0.4085, 0.9549, 0.4133], ["O", "2a", 0.4884, 0.5957, 0.1738]], "relaxed_in": "r²SCAN", "starting_structure": "a measured one from the Crystallography Open Database"}, "ground_state": {"method": "r²SCAN", "program": "our DFT code", "energy_above_hull_meV_per_atom": 2, "magnetic_order": "none"}, "run_times": {"this_property": ["Our DFT code, r²SCAN single point with Bader charges (20 atoms, 200 k-points): 13 s on 16 vCPUs (AMD EPYC)."]}}